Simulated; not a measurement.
{"formula": "Ca2Ge3O8", "space_group": "C2/m", "property": "Seebeck coefficient against doping and temperature", "of": {"carriers": "holes"}, "method": {"name": "Boltzmann equation at a constant relaxation time, on HSE06's bands with spin–orbit coupling, as our own script fitted them to its levels and r²SCAN's", "program": "The DFT code and BoltzTraP2 26.3.1"}, "notes": ["BoltzTraP2 interpolated the bands from 348 k-points that symmetry leaves distinct, and misses further points near the edges by about 2 meV.", "Each mass is that of one parabolic band with as many holes and the same conductivity or Seebeck coefficient.", "The values without an axis are for grains of all orientations side by side. In so low a symmetry the axes are the conductivity's principal ones, which are found anew at each doping and temperature.", "While one sign of carrier conducts, the coefficient depends on how the relaxation time changes with energy, and not on its length. The second set of values has scattering in proportion to the density of states, which in doped crystals missed measurements by more, nearly always falling short, and sometimes had the wrong sign.", "Doping only moves the Fermi level in the static crystal's bands, which is crude at 10²¹ per cm³. Phonon drag and polarons are left out, and whether the crystal can be so doped or so heated isn't calculated.", "The remaining notes are on the crystal's structure and ground state.", "The gap in r²SCAN is typically 20 to 30% too narrow, by our tests."], "caution": "Some of these results are doubtful; see the notes after them.", "values": {"net_doping_per_cm3": [1e+18, 1e+19, 1e+20, 1e+21], "seebeck_coefficient_microvolt_per_K": {"300 K": [778, 580, 382, 185], "600 K": [821, 623, 424, 224], "900 K": [846, 647, 449, 249]}, "seebeck_coefficient_with_scattering_by_density_of_states_microvolt_per_K": {"300 K": [762, 564, 366, 178], "600 K": [828, 630, 432, 234], "900 K": [851, 653, 454, 254]}, "seebeck_coefficient_by_axis_microvolt_per_K": {"best conducting": {"300 K": [781, 582, 384, 186], "600 K": [818, 620, 421, 220], "900 K": [838, 640, 441, 240]}, "second": {"300 K": [744, 546, 348, 160], "600 K": [845, 647, 449, 255], "900 K": [878, 680, 481, 282]}, "third": {"300 K": [836, 638, 438, 216], "600 K": [798, 600, 400, 191], "900 K": [832, 634, 435, 239]}}, "conductivity_over_relaxation_time_1e18_per_ohm_m_s": {"300 K": [0.0071, 0.07, 0.7, 6.6], "600 K": [0.0054, 0.054, 0.53, 5.1], "900 K": [0.0043, 0.043, 0.43, 4.1]}, "conductivity_over_relaxation_time_by_axis_1e18_per_ohm_m_s": {"best conducting": {"300 K": [0.015, 0.15, 1.5, 14], "600 K": [0.012, 0.12, 1.2, 11], "900 K": [0.0091, 0.091, 0.91, 8.7]}, "second": {"300 K": [0.0041, 0.041, 0.4, 3.4], "600 K": [0.0029, 0.029, 0.29, 2.8], "900 K": [0.0027, 0.027, 0.27, 2.7]}, "third": {"300 K": [0.0018, 0.018, 0.18, 1.9], "600 K": [0.0016, 0.016, 0.16, 1.4], "900 K": [0.0012, 0.012, 0.11, 1.1]}}, "fermi_level_below_the_valence_band_top_eV": {"300 K": [-0.18, -0.12, -0.06, 0.0], "600 K": [-0.41, -0.29, -0.17, -0.04], "900 K": [-0.65, -0.47, -0.29, -0.1]}, "conductivity_mass_in_electron_masses": {"300 K": [4.0, 4.0, 4.0, 4.3], "600 K": [5.2, 5.2, 5.3, 5.5], "900 K": [6.5, 6.5, 6.5, 6.8]}, "seebeck_mass_in_electron_masses": {"300 K": [9.1, 9.1, 9.0, 8.4], "600 K": [6.3, 6.3, 6.3, 5.9], "900 K": [5.1, 5.1, 5.1, 4.8]}, "highest_power_factor_over_relaxation_time_1e10_W_per_m_K2_s": {"300 K": 22, "600 K": 26, "900 K": 26}, "doping_at_that_power_factor_per_cm3": {"300 K": 1e+21, "600 K": 1e+21, "900 K": 1e+21}, "seebeck_coefficient_at_that_power_factor_microvolt_per_K": {"300 K": 185, "600 K": 224, "900 K": 249}, "gap_of_these_bands_eV": 5.06}, "structure": {"cell": {"a": 11.143, "b": 5.88, "c": 4.92, "beta": 110.17}, "sites": [["Ca", "4i", 0.2771, 0, 0.8354], ["Ge", "2a", 0, 0, 0], ["Ge", "4h", 0, 0.2642, 0.5], ["O", "4i", 0.0972, 0, 0.4031], ["O", "4i", 0.3948, 0, 0.5387], ["O", "8j", 0.0983, 0.2205, 0.8899]], "relaxed_in": "r²SCAN", "starting_structure": "a calculated one from the Open Quantum Materials Database"}, "ground_state": {"method": "r²SCAN", "program": "dft", "energy_above_hull_meV_per_atom": 18, "magnetic_order": "none"}, "notes_on_the_results": {"notes": ["The bands are r²SCAN's, corrected by a fit to HSE06's own levels at 42 k-points. Near the edges the fit misses a point that is left out of it by about 7 meV, on average.", "The bands have a gap of 5.06 eV, against a gap of 3.89 eV in r²SCAN with spin–orbit coupling.", "Within 0.3 eV of their top, the valence bands have maxima at a point near k = (0.03, 0.5, −0.24) (2 valleys) and at the zone-boundary point k = (1, 0, −0.5) (one valley, 0.01 eV lower). Here k is in the reciprocal axes of the conventional cell. Valleys with a barrier of under 15 meV between them count as one.", "The highest power factor is sought among the dopings of 10¹⁷ to 10²¹ per cm³ that give the coefficient the carriers' own sign, and leave the Fermi level within 0.5 eV of the gap. At 300, 600 and 900 K it is still rising at one of those limits."], "on_the_method": {"known_error": "In our only tests with gaps over 1 eV in r²SCAN, on three oxides and TiCoSb, whose gaps reach 2.2 eV, it fell short of all 14 measured coefficients, typically by a third."}}, "run_times": {"this_property": ["r²SCAN+SOC single point with band energies, 6 runs (13 atoms, 60 k-points): from 11 s (bands at 12 k-points) to 28 s (bands at 124 k-points) on 16 vCPUs (AMD EPYC), summing to 2.0 min.", "Gaussian-process model of a hybrid's correction to the bands, 3 runs: 3 to 4 s each on 4 vCPUs (AMD EPYC), summing to 10 s.", "HSE06+SOC single point with band energies, 2 runs (13 atoms, 30 k-points, light settings): 86 s (bands at 12 k-points) and 92 s (bands at 18 k-points) on 16 vCPUs (AMD EPYC).", "BoltzTraP2, band interpolation and Boltzmann transport (13 atoms, 11 bands, 348 irreducible k-points): 11 s on 4 vCPUs (AMD EPYC).", "BoltzTraP2, band interpolation and search for valleys (13 atoms, 11 bands, 348 irreducible k-points): 6 s on 4 vCPUs (AMD EPYC).", "Together these used 81 vCPU-minutes."]}}